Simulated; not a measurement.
{"formula": "La3Al5O12", "space_group": "Ia-3d", "property": "large polarons", "method": {"name": "r²SCAN, by Fröhlich's model and Feynman's solution of it, from the band masses, the Born charges and the vibrations at Γ", "program": "dft", "known_error": "In our tests on six simple semiconductors and halides, the electrons' coupling lay within 20% of the value that follows from measurements in five (listed by Devreese, arXiv:cond-mat/0004497) and was half of it in CuCl (whose measured phonon we took from memory), and holes, edges of d or f bands and compounds of Pb, Bi or Po weren't tested."}, "notes": ["Masses are in electron masses, at the polar phonons' energy from each band edge, and α is the Fröhlich coupling. The model leaves out short-range forces, which can trap a carrier whatever its α.", "The remaining notes are on the crystal's structure and ground state.", "The gap in r²SCAN is typically 20 to 30% too narrow, by our tests."], "caution": "Some of these results are doubtful; see the notes after them.", "values": {"electron_frohlich_coupling": 3.12, "electron_polaron_binding_meV": 232, "electron_polaron_mass_m_e": 2.4, "hole_frohlich_coupling": 4.15, "hole_polaron_binding_meV": 314, "hole_polaron_mass_m_e": 6.5, "mean_longitudinal_polar_phonon_meV": 71}, "structure": {"cell": {"a": 12.4}, "sites": [["La", "24c", 0.125, 0, 0.25], ["Al", "16a", 0, 0, 0], ["Al", "24d", 0.375, 0, 0.25], ["O", "96h", 0.0343, 0.0447, 0.6471]], "relaxed_in": "r²SCAN", "starting_structure": "a calculated one from the Materials Project"}, "ground_state": {"method": "r²SCAN", "program": "dft", "energy_above_hull_meV_per_atom": 70, "magnetic_order": "none"}, "notes_on_the_results": {"notes": ["ε∞ is 3.56 and ε₀ is 12.3, and 1/ε∞ − 1/ε₀, as a mean over directions, is 0.200. The longitudinal polar modes that screen most lie between 26 and 99 meV. One mean stands for them only roughly.", "Electrons, at Γ: the conductivity mass is 1.2, and α uses ⟨√m⟩² = 1.2. Summed over the polar modes, α is 3.12, and with a mean phonon of 71 meV the length √(ħ/2mω) is 6.7 Å. The polaron is bound by 232 meV, and its mass is 2.4.", "Holes, at Γ: the conductivity mass is 2.4, and α uses ⟨√m⟩² = 2.1. Summed over the polar modes, α is 4.15, and with a mean phonon of 71 meV the length √(ħ/2mω) is 5.0 Å. The polaron is bound by 314 meV, and its mass is 6.5. So heavy a carrier, with so short a length, may really be a small polaron, which this model doesn't describe.", "Each band within 0.12 eV of an edge is calculated out to 0.4 Å⁻¹ from it, and interpolated smoothly between the calculated directions. The conductivity mass is from the carriers' mean squared speed in those bands, by Boltzmann's weights. Their kT is set to two fifths of the phonons' energy, so that a parabolic band's current would be carried at that energy.", "For the coupling and the range of masses, a band is taken as a parabola in each direction, which understates α and the polaron's mass where it flattens further out. Where it doesn't reach the phonons' energy, the parabola is fitted where it comes nearest to that, and is rough. In the coupling, a split-off band counts by its Boltzmann factor at 300 K, or is left out if it's over 0.04 eV away and flat in some direction. A polaron's mass is the conductivity mass times the factor that Feynman's whole solution gives for the ellipsoid that best fits its band."]}, "run_times": {"this_property": ["r²SCAN DFPT Γ-point phonons, permittivity and Born charges with their ground state (80 atoms, 3×3×3 k-mesh, further k-points of its own for the field's response): 3.8 min on 16 vCPUs (AMD EPYC).", "r²SCAN single point with band energies (80 atoms, 3×3×3 k-mesh, bands at 49 k-points): 55 s on 16 vCPUs (AMD EPYC).", "Together these used 76 vCPU-minutes."]}}